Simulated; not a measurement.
{"material": "amorphous Zr₀.₈Sr₀.₂O₁.₈ on GaN", "family": "amorphous insulators on GaN and silicon carbide", "design": {"channel": "GaN", "host": "Zr", "guest": "Sr", "share": 0.2, "nitrogen": 0}, "what": "one periodic stack of amorphous Zr₀.₈Sr₀.₂O₁.₈ and GaN(0001), with two interfaces", "formula": "Ga120Sr7Zr28H18N120O72", "method": "Quenched from the melt with the learned potential PET-MAD, and partly relaxed in r²SCAN with the channel's inner planes held. The barriers use this stack's line-up, HSE06 edges for the channel, and dielectric-dependent PBE0 edges for the vibrating glass. The channel is two mirrored halves, whose backs are capped with hydrogen and face each other across a gap.", "check_against_measurements": {"summary": "Barriers for holes were compared with 18 photoemission values from three groups, mostly of simple oxides on GaN. A change of insulator within one group's values was 0.63 eV off, against 1.03 eV for predicting no change, but among the metal oxides alone it was hardly better than predicting no change. Barriers for electrons failed the same check (1.6 eV off, no better than no change), and oxynitrides, the interface's own dipole and the other properties are unchecked.", "properties": {"barrier for holes": {"bar": "missed, with an error in a change of 0.63 eV, where 0.5 was allowed and predicting no change gives 1.03", "least_change_taken_as_resolved": "0.65 eV"}}, "failed": {"barrier for electrons": "an error in a change of 1.63 eV, against a bar of 0.50 and 1.60 for predicting no change"}}, "known_limit": "Against 12 measured cases on GaN and SiC, ten of this method's conduction edges were within about 0.8 eV, as often high as low. MgO's was about 3 eV too low, and that of an oxide of Al and Ti 1.5 eV too high. So a change in the barrier for electrons between insulators was no better than predicting none.", "caveats": ["By our own rule, a cell is partly crystallised if its cations' strongest Bragg peak is over half a perfect crystal's. Glassy ones have 0.15 to 0.4 of it, and some lie between.", "The hybrid's gaps of these glasses can miss those of real films by about 2 eV either way. Silica's is 9.9 eV against a measured 8.9 (Afanas'ev and Stesmans, 2000), and MgO's barriers on GaN are 2.3 eV for holes and 0.1 for electrons, against a measured 1.2 and 2.8 (Supardan and colleagues, 2019)."], "against_photoemission": "This very pair wasn't compared. In the check's ZrO₂ on GaN, the insulator's conduction edge over the channel's valence edge is 0.32 eV below one group's measured value, and the barrier for holes is 0.75 eV above one group's measured value. This design may miss by another amount.", "quench_ps": 13.8, "partly_crystallised": false, "strongest_bragg_peak_of_the_cations": 0.279, "barriers_ev": {"electrons": 1.226, "holes": 1.444}, "r2scan_gap_at_one_k_point_ev": 2.43, "largest_force_left_ev_angstrom": 0.07, "structure_from_learned_potential": {"lattice_angstrom": [[9.567, 5.524, 0.0], [-9.567, 5.524, 0.0], [0.0, 0.0, 45.292]], "sites_fractional": [["Ga", 0.0071, 0.5067, 0.6199], ["Ga", 0.1733, 0.8376, 0.6183], ["Ga", 0.0048, 0.0067, 0.6174], ["Ga", 0.1692, 0.34, 0.6196], ["Ga", 0.3418, 0.6715, 0.6183], ["Ga", 0.3357, 0.1709, 0.6197], ["Ga", 0.5032, 0.4987, 0.6189], ["Ga", 0.6722, 0.8361, 0.6175], ["Ga", 0.5042, 0.003, 0.6193], ["Ga", 0.6704, 0.3338, 0.6198], ["Ga", 0.8385, 0.6675, 0.6245], ["Ga", 0.8364, 0.1694, 0.6186], ["N", 0.1735, 0.6714, 0.6047], ["N", 0.3374, 0.0053, 0.6054], ["N", 0.171, 0.1729, 0.605], ["N", 0.338, 0.503, 0.6052], ["N", 0.5059, 0.838, 0.6046], ["N", 0.5034, 0.3329, 0.6048], ["N", 0.6733, 0.6666, 0.6064], ["N", 0.8384, 0.0038, 0.604], ["N", 0.6698, 0.1686, 0.6051], ["N", 0.8376, 0.5038, 0.607], ["N", 0.002, 0.8349, 0.6067], ["N", 0.0025, 0.3385, 0.6053], ["Ga", 0.1674, 0.6669, 0.562], ["Ga", 0.334, 0.0011, 0.5623], ["Ga", 0.1677, 0.1679, 0.562], ["Ga", 0.3339, 0.5002, 0.5622], ["Ga", 0.5006, 0.8341, 0.5618], ["Ga", 0.5004, 0.3329, 0.5622], ["Ga", 0.6683, 0.6661, 0.5629], ["Ga", 0.8339, 0.0007, 0.5615], ["Ga", 0.667, 0.1671, 0.5622], ["Ga", 0.8339, 0.5011, 0.5632], ["Ga", 0.9992, 0.8324, 0.5628], ["Ga", 0.0004, 0.3342, 0.5623], ["N", 0.0, 0.5, 0.548], ["N", 0.1667, 0.8333, 0.548], ["N", 0.0, 0.0, 0.548], ["N", 0.1667, 0.3333, 0.548], ["N", 0.3333, 0.6667, 0.548], ["N", 0.3333, 0.1667, 0.548], ["N", 0.5, 0.5, 0.548], ["N", 0.6667, 0.8333, 0.548], ["N", 0.5, 0.0, 0.548], ["N", 0.6667, 0.3333, 0.548], ["N", 0.8333, 0.6667, 0.548], ["N", 0.8333, 0.1667, 0.548], ["Ga", 0.0, 0.5, 0.5048], ["Ga", 0.1667, 0.8333, 0.5048], ["Ga", 0.0, 0.0, 0.5048], ["Ga", 0.1667, 0.3333, 0.5048], ["Ga", 0.3333, 0.6667, 0.5048], ["Ga", 0.3333, 0.1667, 0.5048], ["Ga", 0.5, 0.5, 0.5048], ["Ga", 0.6667, 0.8333, 0.5048], ["Ga", 0.5, 0.0, 0.5048], ["Ga", 0.6667, 0.3333, 0.5048], ["Ga", 0.8333, 0.6667, 0.5048], ["Ga", 0.8333, 0.1667, 0.5048], ["N", 0.1667, 0.6667, 0.4907], ["N", 0.3333, 1.0, 0.4907], ["N", 0.1667, 0.1667, 0.4907], ["N", 0.3333, 0.5, 0.4907], ["N", 0.5, 0.8333, 0.4907], ["N", 0.5, 0.3333, 0.4907], ["N", 0.6667, 0.6667, 0.4907], ["N", 0.8333, 1.0, 0.4907], ["N", 0.6667, 0.1667, 0.4907], ["N", 0.8333, 0.5, 0.4907], ["N", 0.0, 0.8333, 0.4907], ["N", 1.0, 0.3333, 0.4907], ["Ga", 0.1667, 0.6667, 0.4475], ["Ga", 0.3333, 1.0, 0.4475], ["Ga", 0.1667, 0.1667, 0.4475], ["Ga", 0.3333, 0.5, 0.4475], ["Ga", 0.5, 0.8333, 0.4475], ["Ga", 0.5, 0.3333, 0.4475], ["Ga", 0.6667, 0.6667, 0.4475], ["Ga", 0.8333, 1.0, 0.4475], ["Ga", 0.6667, 0.1667, 0.4475], ["Ga", 0.8333, 0.5, 0.4475], ["Ga", 0.0, 0.8333, 0.4475], ["Ga", 1.0, 0.3333, 0.4475], ["N", 0.0, 0.5, 0.4333], ["N", 0.1667, 0.8333, 0.4333], ["N", 0.0, 0.0, 0.4333], ["N", 0.1667, 0.3333, 0.4333], ["N", 0.3333, 0.6667, 0.4333], ["N", 0.3333, 0.1667, 0.4333], ["N", 0.5, 0.5, 0.4333], ["N", 0.6667, 0.8333, 0.4333], ["N", 0.5, 0.0, 0.4333], ["N", 0.6667, 0.3333, 0.4333], ["N", 0.8333, 0.6667, 0.4333], ["N", 0.8333, 0.1667, 0.4333], ["Ga", 0.0, 0.5, 0.3901], ["Ga", 0.1667, 0.8333, 0.3901], ["Ga", 0.0, 0.0, 0.3901], ["Ga", 0.1667, 0.3333, 0.3901], ["Ga", 0.3333, 0.6667, 0.3901], ["Ga", 0.3333, 0.1667, 0.3901], ["Ga", 0.5, 0.5, 0.3901], ["Ga", 0.6667, 0.8333, 0.3901], ["Ga", 0.5, 0.0, 0.3901], ["Ga", 0.6667, 0.3333, 0.3901], ["Ga", 0.8333, 0.6667, 0.3901], ["Ga", 0.8333, 0.1667, 0.3901], ["N", 0.1667, 0.6667, 0.376], ["N", 0.3333, 1.0, 0.376], ["N", 0.1667, 0.1667, 0.376], ["N", 0.3333, 0.5, 0.376], ["N", 0.5, 0.8333, 0.376], ["N", 0.5, 0.3333, 0.376], ["N", 0.6667, 0.6667, 0.376], ["N", 0.8333, 1.0, 0.376], ["N", 0.6667, 0.1667, 0.376], ["N", 0.8333, 0.5, 0.376], ["N", 0.0, 0.8333, 0.376], ["N", 1.0, 0.3333, 0.376], ["H", 0.3333, 1.0, 0.3535], ["H", 0.1667, 0.1667, 0.3535], ["H", 0.3333, 0.5, 0.3535], ["H", 0.5, 0.8333, 0.3535], ["H", 0.6667, 0.6667, 0.3535], ["H", 0.6667, 0.1667, 0.3535], ["H", 0.8333, 0.5, 0.3535], ["H", 0.0, 0.8333, 0.3535], ["H", 1.0, 0.3333, 0.3535], ["Ga", 0.9981, 0.5003, 0.9989], ["Ga", 0.1668, 0.8332, 0.0003], ["Ga", 0.0018, 0.0014, 0.0011], ["Ga", 0.1671, 0.3351, 0.0005], ["Ga", 0.3336, 0.6681, 0.9993], ["Ga", 0.3338, 0.1659, 0.9989], ["Ga", 0.4998, 0.4997, 0.0008], ["Ga", 0.6719, 0.8398, 0.9979], ["Ga", 0.499, 0.9988, 0.0009], ["Ga", 0.6663, 0.3318, 0.0018], ["Ga", 0.8321, 0.6675, 0.0015], ["Ga", 0.8352, 0.1677, 0.0012], ["N", 0.1652, 0.666, 0.0138], ["N", 0.3329, 0.0002, 0.0142], ["N", 0.1685, 0.169, 0.014], ["N", 0.3334, 0.5018, 0.0144], ["N", 0.5015, 0.833, 0.0133], ["N", 0.4997, 0.3323, 0.0144], ["N", 0.6656, 0.6694, 0.0136], ["N", 0.8358, 0.0022, 0.0149], ["N", 0.6665, 0.1646, 0.0149], ["N", 0.8336, 0.5005, 0.0145], ["N", 0.0005, 0.8336, 0.0146], ["N", 0.0009, 0.3358, 0.014], ["Ga", 0.1665, 0.6664, 0.0569], ["Ga", 0.3332, 0.0003, 0.0572], ["Ga", 0.1672, 0.1671, 0.0572], ["Ga", 0.3333, 0.5005, 0.0573], ["Ga", 0.5005, 0.8329, 0.0568], ["Ga", 0.4996, 0.3329, 0.0574], ["Ga", 0.6664, 0.6675, 0.057], ["Ga", 0.8333, 0.9998, 0.0575], ["Ga", 0.6666, 0.1661, 0.0577], ["Ga", 0.834, 0.5002, 0.0575], ["Ga", 0.0005, 0.8335, 0.0575], ["Ga", 0.0003, 0.334, 0.0572], ["N", 0.0, 0.5, 0.0715], ["N", 0.1667, 0.8333, 0.0715], ["N", 0.0, 0.0, 0.0715], ["N", 0.1667, 0.3333, 0.0715], ["N", 0.3333, 0.6667, 0.0715], ["N", 0.3333, 0.1667, 0.0715], ["N", 0.5, 0.5, 0.0715], ["N", 0.6667, 0.8333, 0.0715], ["N", 0.5, 0.0, 0.0715], ["N", 0.6667, 0.3333, 0.0715], ["N", 0.8333, 0.6667, 0.0715], ["N", 0.8333, 0.1667, 0.0715], ["Ga", 0.0, 0.5, 0.1147], ["Ga", 0.1667, 0.8333, 0.1147], ["Ga", 0.0, 0.0, 0.1147], ["Ga", 0.1667, 0.3333, 0.1147], ["Ga", 0.3333, 0.6667, 0.1147], ["Ga", 0.3333, 0.1667, 0.1147], ["Ga", 0.5, 0.5, 0.1147], ["Ga", 0.6667, 0.8333, 0.1147], ["Ga", 0.5, 0.0, 0.1147], ["Ga", 0.6667, 0.3333, 0.1147], ["Ga", 0.8333, 0.6667, 0.1147], ["Ga", 0.8333, 0.1667, 0.1147], ["N", 0.1667, 0.6667, 0.1288], ["N", 0.3333, 1.0, 0.1288], ["N", 0.1667, 0.1667, 0.1288], ["N", 0.3333, 0.5, 0.1288], ["N", 0.5, 0.8333, 0.1288], ["N", 0.5, 0.3333, 0.1288], ["N", 0.6667, 0.6667, 0.1288], ["N", 0.8333, 1.0, 0.1288], ["N", 0.6667, 0.1667, 0.1288], ["N", 0.8333, 0.5, 0.1288], ["N", 0.0, 0.8333, 0.1288], ["N", 1.0, 0.3333, 0.1288], ["Ga", 0.1667, 0.6667, 0.172], ["Ga", 0.3333, 1.0, 0.172], ["Ga", 0.1667, 0.1667, 0.172], ["Ga", 0.3333, 0.5, 0.172], ["Ga", 0.5, 0.8333, 0.172], ["Ga", 0.5, 0.3333, 0.172], ["Ga", 0.6667, 0.6667, 0.172], ["Ga", 0.8333, 1.0, 0.172], ["Ga", 0.6667, 0.1667, 0.172], ["Ga", 0.8333, 0.5, 0.172], ["Ga", 0.0, 0.8333, 0.172], ["Ga", 1.0, 0.3333, 0.172], ["N", 0.0, 0.5, 0.1862], ["N", 0.1667, 0.8333, 0.1862], ["N", 0.0, 0.0, 0.1862], ["N", 0.1667, 0.3333, 0.1862], ["N", 0.3333, 0.6667, 0.1862], ["N", 0.3333, 0.1667, 0.1862], ["N", 0.5, 0.5, 0.1862], ["N", 0.6667, 0.8333, 0.1862], ["N", 0.5, 0.0, 0.1862], ["N", 0.6667, 0.3333, 0.1862], ["N", 0.8333, 0.6667, 0.1862], ["N", 0.8333, 0.1667, 0.1862], ["Ga", 0.0, 0.5, 0.2294], ["Ga", 0.1667, 0.8333, 0.2294], ["Ga", 0.0, 0.0, 0.2294], ["Ga", 0.1667, 0.3333, 0.2294], ["Ga", 0.3333, 0.6667, 0.2294], ["Ga", 0.3333, 0.1667, 0.2294], ["Ga", 0.5, 0.5, 0.2294], ["Ga", 0.6667, 0.8333, 0.2294], ["Ga", 0.5, 0.0, 0.2294], ["Ga", 0.6667, 0.3333, 0.2294], ["Ga", 0.8333, 0.6667, 0.2294], ["Ga", 0.8333, 0.1667, 0.2294], ["N", 0.1667, 0.6667, 0.2435], ["N", 0.3333, 1.0, 0.2435], ["N", 0.1667, 0.1667, 0.2435], ["N", 0.3333, 0.5, 0.2435], ["N", 0.5, 0.8333, 0.2435], ["N", 0.5, 0.3333, 0.2435], ["N", 0.6667, 0.6667, 0.2435], ["N", 0.8333, 1.0, 0.2435], ["N", 0.6667, 0.1667, 0.2435], ["N", 0.8333, 0.5, 0.2435], ["N", 0.0, 0.8333, 0.2435], ["N", 1.0, 0.3333, 0.2435], ["H", 0.3333, 1.0, 0.266], ["H", 0.1667, 0.1667, 0.266], ["H", 0.3333, 0.5, 0.266], ["H", 0.5, 0.8333, 0.266], ["H", 0.6667, 0.6667, 0.266], ["H", 0.6667, 0.1667, 0.266], ["H", 0.8333, 0.5, 0.266], ["H", 0.0, 0.8333, 0.266], ["H", 1.0, 0.3333, 0.266], ["O", 0.1352, 0.4329, 0.7806], ["O", 0.3554, 0.2513, 0.8959], ["Zr", 0.8193, 0.0001, 0.6839], ["O", 0.8583, 0.8623, 0.9097], ["Zr", 0.3026, 0.5545, 0.7521], ["O", 0.324, 0.4896, 0.9105], ["O", 0.6864, 0.3264, 0.9614], ["O", 0.6476, 0.2353, 0.8473], ["O", 0.3554, 0.6853, 0.6593], ["O", 0.1665, 0.8432, 0.9592], ["O", 0.0605, 0.9419, 0.8528], ["Zr", 0.1721, 0.0054, 0.811], ["O", 0.8078, 0.6963, 0.844], ["O", 0.1128, 0.5143, 0.8928], ["Zr", 0.5756, 0.5133, 0.759], ["Zr", 0.5718, 0.3035, 0.8859], ["O", 0.8196, 0.0481, 0.8494], ["Zr", 0.1592, 0.1145, 0.8805], ["O", 0.6588, 0.3258, 0.6605], ["Zr", 0.8887, 0.6645, 0.8002], ["O", 0.5039, 0.4797, 0.6591], ["O", 0.3744, 0.1267, 0.823], ["Sr", 0.9459, 0.9915, 0.7502], ["O", 0.5423, 0.4002, 0.8508], ["O", 0.8642, 0.8523, 0.7067], ["O", 0.3281, 0.1887, 0.6611], ["Zr", 0.1739, 0.2088, 0.6865], ["O", 0.6155, 0.4965, 0.7144], ["O", 0.1689, 0.958, 0.9066], ["Zr", 0.9945, 0.8303, 0.9345], ["O", 0.5083, 0.6437, 0.7429], ["Sr", 0.9526, 0.3463, 0.6944], ["Zr", 0.5911, 0.6124, 0.8397], ["Zr", 0.5087, 0.0119, 0.701], ["O", 0.2909, 0.7067, 0.7742], ["O", 0.1785, 0.1582, 0.7788], ["Zr", 0.5577, 0.2955, 0.8167], ["O", 0.9962, 0.9907, 0.9603], ["Zr", 0.8626, 0.0231, 0.9319], ["Zr", 0.289, 0.5594, 0.8673], ["O", 0.721, 0.0496, 0.9075], ["Zr", 0.3309, 0.9433, 0.9283], ["O", 0.118, 0.7988, 0.8131], ["O", 0.2711, 0.6964, 0.8412], ["Sr", 0.593, 0.6743, 0.9239], ["O", 0.0452, 0.1636, 0.9047], ["O", 0.7955, 0.6532, 0.7567], ["Zr", 0.326, 0.1702, 0.7463], ["Zr", 0.5145, 0.3316, 0.6835], ["Sr", 0.9003, 0.2864, 0.8663], ["O", 0.4845, 0.4838, 0.9604], ["O", 0.1783, 0.839, 0.6598], ["Zr", 0.8576, 0.9044, 0.8369], ["O", 0.8368, 0.6635, 0.9604], ["O", 0.1607, 0.3403, 0.6601], ["O", 0.0597, 0.7335, 0.7134], ["Zr", 0.6674, 0.1558, 0.9362], ["O", 0.1619, 0.1836, 0.8375], ["O", 0.699, 0.8674, 0.9581], ["Zr", 0.1245, 0.586, 0.8084], ["O", 0.6565, 0.518, 0.8017], ["O", 0.0405, 0.5355, 0.6601], ["O", 0.4961, 0.0084, 0.9596], ["O", 0.3295, 0.1722, 0.9584], ["Zr", 0.8344, 0.5967, 0.7143], ["O", 0.9929, 0.4938, 0.9572], ["Zr", 0.335, 0.3338, 0.9369], ["O", 0.018, 0.0225, 0.6597], ["O", 0.3733, 0.4891, 0.8336], ["O", 0.8367, 0.1561, 0.6588], ["O", 0.6909, 0.8455, 0.6575], ["Sr", 0.5596, 0.9367, 0.864], ["O", 0.1194, 0.4219, 0.8367], ["O", 0.4975, 0.0022, 0.6596], ["O", 0.9471, 0.8922, 0.7978], ["Sr", 0.1002, 0.7439, 0.8687], ["O", 0.3166, 0.6662, 0.9588], ["Zr", 0.2174, 0.3414, 0.8083], ["O", 0.8703, 0.6819, 0.6661], ["O", 0.3395, 0.8387, 0.7161], ["O", 0.3311, 0.316, 0.7167], ["O", 0.1992, 0.5475, 0.7153], ["O", 0.6755, 0.9971, 0.7123], ["Zr", 0.038, 0.8734, 0.684], ["O", 0.5171, 0.6873, 0.8723], ["O", 0.3321, 0.8145, 0.9007], ["O", 0.4986, 0.1122, 0.9064], ["Zr", 0.2037, 0.6823, 0.682], ["O", 0.472, 0.1641, 0.715], ["O", 0.6389, 0.474, 0.9112], ["Zr", 0.1722, 0.5144, 0.9353], ["O", 0.3726, 0.4367, 0.7763], ["O", 0.2556, 0.9764, 0.7672], ["Sr", 0.535, 0.6648, 0.6895], ["O", 0.5071, 0.2938, 0.7697], ["O", 0.1755, 0.3495, 0.9587], ["Zr", 0.8144, 0.4974, 0.9336], ["O", 0.9335, 0.5331, 0.8243], ["O", 0.7624, 0.3261, 0.9056], ["O", 0.8315, 0.1622, 0.9601], ["O", 0.0201, 0.6324, 0.7707], ["O", 0.6593, 0.7921, 0.8191], ["O", 0.9939, 0.1568, 0.7094], ["Zr", 0.1907, 0.7878, 0.7509], ["O", 0.957, 0.659, 0.9108], ["O", 0.1586, 0.0313, 0.7146], ["O", 0.8272, 0.4301, 0.7201]]}, "structure_after_r2scan": {"lattice_angstrom": [[9.567, 5.524, 0.0], [-9.567, 5.524, 0.0], [0.0, 0.0, 45.292]], "sites_fractional": [["Ga", 0.0045, 0.5042, 0.6198], ["Ga", 0.171, 0.836, 0.6185], ["Ga", 0.0027, 0.0045, 0.6174], ["Ga", 0.167, 0.3379, 0.6196], ["Ga", 0.3398, 0.6698, 0.6186], ["Ga", 0.3334, 0.1693, 0.6196], ["Ga", 0.501, 0.4971, 0.6191], ["Ga", 0.6699, 0.8341, 0.6176], ["Ga", 0.5022, 0.0014, 0.6195], ["Ga", 0.6679, 0.332, 0.6199], ["Ga", 0.8357, 0.6654, 0.6242], ["Ga", 0.8343, 0.1674, 0.6187], ["N", 0.1716, 0.6698, 0.6049], ["N", 0.3354, 0.0037, 0.6055], ["N", 0.1688, 0.1712, 0.605], ["N", 0.3358, 0.5014, 0.6053], ["N", 0.5039, 0.8364, 0.6047], ["N", 0.5014, 0.3315, 0.6048], ["N", 0.6712, 0.665, 0.6063], ["N", 0.8364, 0.002, 0.6042], ["N", 0.6678, 0.167, 0.6051], ["N", 0.8354, 0.502, 0.607], ["N", 1.0, 0.8331, 0.6066], ["N", 0.0004, 0.3364, 0.6053], ["Ga", 0.1673, 0.6669, 0.5621], ["Ga", 0.3338, 0.0009, 0.5623], ["Ga", 0.1675, 0.1678, 0.562], ["Ga", 0.3336, 0.5, 0.5623], ["Ga", 0.5003, 0.834, 0.5619], ["Ga", 0.5002, 0.3328, 0.5622], ["Ga", 0.668, 0.6659, 0.5629], ["Ga", 0.8337, 0.0006, 0.5616], ["Ga", 0.6667, 0.1668, 0.5623], ["Ga", 0.8335, 0.5008, 0.5632], ["Ga", 0.9989, 0.8322, 0.5628], ["Ga", 0.0001, 0.3339, 0.5623], ["N", 0.0, 0.5, 0.548], ["N", 0.1667, 0.8333, 0.548], ["N", 0.0, 0.0, 0.548], ["N", 0.1667, 0.3333, 0.548], ["N", 0.3333, 0.6667, 0.548], ["N", 0.3333, 0.1667, 0.548], ["N", 0.5, 0.5, 0.548], ["N", 0.6667, 0.8333, 0.548], ["N", 0.5, 0.0, 0.548], ["N", 0.6667, 0.3333, 0.548], ["N", 0.8333, 0.6667, 0.548], ["N", 0.8333, 0.1667, 0.548], ["Ga", 0.0, 0.5, 0.5048], ["Ga", 0.1667, 0.8333, 0.5048], ["Ga", 0.0, 0.0, 0.5048], ["Ga", 0.1667, 0.3333, 0.5048], ["Ga", 0.3333, 0.6667, 0.5048], ["Ga", 0.3333, 0.1667, 0.5048], ["Ga", 0.5, 0.5, 0.5048], ["Ga", 0.6667, 0.8333, 0.5048], ["Ga", 0.5, 0.0, 0.5048], ["Ga", 0.6667, 0.3333, 0.5048], ["Ga", 0.8333, 0.6667, 0.5048], ["Ga", 0.8333, 0.1667, 0.5048], ["N", 0.1667, 0.6667, 0.4907], ["N", 0.3333, 1.0, 0.4907], ["N", 0.1667, 0.1667, 0.4907], ["N", 0.3333, 0.5, 0.4907], ["N", 0.5, 0.8333, 0.4907], ["N", 0.5, 0.3333, 0.4907], ["N", 0.6667, 0.6667, 0.4907], ["N", 0.8333, 1.0, 0.4907], ["N", 0.6667, 0.1667, 0.4907], ["N", 0.8333, 0.5, 0.4907], ["N", 0.0, 0.8333, 0.4907], ["N", 1.0, 0.3333, 0.4907], ["Ga", 0.1667, 0.6667, 0.4475], ["Ga", 0.3333, 1.0, 0.4475], ["Ga", 0.1667, 0.1667, 0.4475], ["Ga", 0.3333, 0.5, 0.4475], ["Ga", 0.5, 0.8333, 0.4475], ["Ga", 0.5, 0.3333, 0.4475], ["Ga", 0.6667, 0.6667, 0.4475], ["Ga", 0.8333, 1.0, 0.4475], ["Ga", 0.6667, 0.1667, 0.4475], ["Ga", 0.8333, 0.5, 0.4475], ["Ga", 0.0, 0.8333, 0.4475], ["Ga", 1.0, 0.3333, 0.4475], ["N", 0.0, 0.5, 0.4333], ["N", 0.1667, 0.8333, 0.4333], ["N", 0.0, 0.0, 0.4333], ["N", 0.1667, 0.3333, 0.4333], ["N", 0.3333, 0.6667, 0.4333], ["N", 0.3333, 0.1667, 0.4333], ["N", 0.5, 0.5, 0.4333], ["N", 0.6667, 0.8333, 0.4333], ["N", 0.5, 0.0, 0.4333], ["N", 0.6667, 0.3333, 0.4333], ["N", 0.8333, 0.6667, 0.4333], ["N", 0.8333, 0.1667, 0.4333], ["Ga", 0.0, 0.5, 0.3901], ["Ga", 0.1667, 0.8333, 0.3901], ["Ga", 0.0, 0.0, 0.3901], ["Ga", 0.1667, 0.3333, 0.3901], ["Ga", 0.3333, 0.6667, 0.3901], ["Ga", 0.3333, 0.1667, 0.3901], ["Ga", 0.5, 0.5, 0.3901], ["Ga", 0.6667, 0.8333, 0.3901], ["Ga", 0.5, 0.0, 0.3901], ["Ga", 0.6667, 0.3333, 0.3901], ["Ga", 0.8333, 0.6667, 0.3901], ["Ga", 0.8333, 0.1667, 0.3901], ["N", 0.1667, 0.6667, 0.376], ["N", 0.3333, 1.0, 0.376], ["N", 0.1667, 0.1667, 0.376], ["N", 0.3333, 0.5, 0.376], ["N", 0.5, 0.8333, 0.376], ["N", 0.5, 0.3333, 0.376], ["N", 0.6667, 0.6667, 0.376], ["N", 0.8333, 1.0, 0.376], ["N", 0.6667, 0.1667, 0.376], ["N", 0.8333, 0.5, 0.376], ["N", 0.0, 0.8333, 0.376], ["N", 1.0, 0.3333, 0.376], ["H", 0.3333, 1.0, 0.3535], ["H", 0.1667, 0.1667, 0.3535], ["H", 0.3333, 0.5, 0.3535], ["H", 0.5, 0.8333, 0.3535], ["H", 0.6667, 0.6667, 0.3535], ["H", 0.6667, 0.1667, 0.3535], ["H", 0.8333, 0.5, 0.3535], ["H", 0.0, 0.8333, 0.3535], ["H", 1.0, 0.3333, 0.3535], ["Ga", 0.9961, 0.4986, 0.9987], ["Ga", 0.1647, 0.8315, 0.0003], ["Ga", 0.9997, 0.9997, 0.0008], ["Ga", 0.1648, 0.3336, 0.0005], ["Ga", 0.3313, 0.6661, 0.9991], ["Ga", 0.3316, 0.1645, 0.9991], ["Ga", 0.4969, 0.4971, 0.0005], ["Ga", 0.6692, 0.8374, 0.9979], ["Ga", 0.4968, 0.9969, 0.0009], ["Ga", 0.6646, 0.3299, 0.0016], ["Ga", 0.8296, 0.665, 0.0014], ["Ga", 0.8332, 0.1657, 0.0008], ["N", 0.1633, 0.6644, 0.0137], ["N", 0.331, 0.9986, 0.0142], ["N", 0.1662, 0.1674, 0.014], ["N", 0.3314, 0.5001, 0.0143], ["N", 0.4994, 0.8313, 0.0133], ["N", 0.4983, 0.3308, 0.0143], ["N", 0.6633, 0.667, 0.0135], ["N", 0.8339, 0.0004, 0.0147], ["N", 0.6648, 0.1629, 0.0147], ["N", 0.8318, 0.4987, 0.0144], ["N", 0.9983, 0.8318, 0.0144], ["N", 0.9986, 0.3341, 0.0138], ["Ga", 0.1662, 0.6662, 0.0569], ["Ga", 0.333, 0.0001, 0.0572], ["Ga", 0.1668, 0.1669, 0.0571], ["Ga", 0.3331, 0.5004, 0.0572], ["Ga", 0.5001, 0.8327, 0.0567], ["Ga", 0.4995, 0.3329, 0.0573], ["Ga", 0.666, 0.6672, 0.0569], ["Ga", 0.8331, 0.9997, 0.0573], ["Ga", 0.6664, 0.1659, 0.0576], ["Ga", 0.8338, 0.5, 0.0574], ["Ga", 0.0001, 0.8333, 0.0574], ["Ga", 0.9999, 0.3337, 0.0571], ["N", 0.0, 0.5, 0.0715], ["N", 0.1667, 0.8333, 0.0715], ["N", 0.0, 0.0, 0.0715], ["N", 0.1667, 0.3333, 0.0715], ["N", 0.3333, 0.6667, 0.0715], ["N", 0.3333, 0.1667, 0.0715], ["N", 0.5, 0.5, 0.0715], ["N", 0.6667, 0.8333, 0.0715], ["N", 0.5, 0.0, 0.0715], ["N", 0.6667, 0.3333, 0.0715], ["N", 0.8333, 0.6667, 0.0715], ["N", 0.8333, 0.1667, 0.0715], ["Ga", 0.0, 0.5, 0.1147], ["Ga", 0.1667, 0.8333, 0.1147], ["Ga", 0.0, 0.0, 0.1147], ["Ga", 0.1667, 0.3333, 0.1147], ["Ga", 0.3333, 0.6667, 0.1147], ["Ga", 0.3333, 0.1667, 0.1147], ["Ga", 0.5, 0.5, 0.1147], ["Ga", 0.6667, 0.8333, 0.1147], ["Ga", 0.5, 0.0, 0.1147], ["Ga", 0.6667, 0.3333, 0.1147], ["Ga", 0.8333, 0.6667, 0.1147], ["Ga", 0.8333, 0.1667, 0.1147], ["N", 0.1667, 0.6667, 0.1288], ["N", 0.3333, 1.0, 0.1288], ["N", 0.1667, 0.1667, 0.1288], ["N", 0.3333, 0.5, 0.1288], ["N", 0.5, 0.8333, 0.1288], ["N", 0.5, 0.3333, 0.1288], ["N", 0.6667, 0.6667, 0.1288], ["N", 0.8333, 1.0, 0.1288], ["N", 0.6667, 0.1667, 0.1288], ["N", 0.8333, 0.5, 0.1288], ["N", 0.0, 0.8333, 0.1288], ["N", 1.0, 0.3333, 0.1288], ["Ga", 0.1667, 0.6667, 0.172], ["Ga", 0.3333, 1.0, 0.172], ["Ga", 0.1667, 0.1667, 0.172], ["Ga", 0.3333, 0.5, 0.172], ["Ga", 0.5, 0.8333, 0.172], ["Ga", 0.5, 0.3333, 0.172], ["Ga", 0.6667, 0.6667, 0.172], ["Ga", 0.8333, 1.0, 0.172], ["Ga", 0.6667, 0.1667, 0.172], ["Ga", 0.8333, 0.5, 0.172], ["Ga", 0.0, 0.8333, 0.172], ["Ga", 1.0, 0.3333, 0.172], ["N", 0.0, 0.5, 0.1862], ["N", 0.1667, 0.8333, 0.1862], ["N", 0.0, 0.0, 0.1862], ["N", 0.1667, 0.3333, 0.1862], ["N", 0.3333, 0.6667, 0.1862], ["N", 0.3333, 0.1667, 0.1862], ["N", 0.5, 0.5, 0.1862], ["N", 0.6667, 0.8333, 0.1862], ["N", 0.5, 0.0, 0.1862], ["N", 0.6667, 0.3333, 0.1862], ["N", 0.8333, 0.6667, 0.1862], ["N", 0.8333, 0.1667, 0.1862], ["Ga", 0.0, 0.5, 0.2294], ["Ga", 0.1667, 0.8333, 0.2294], ["Ga", 0.0, 0.0, 0.2294], ["Ga", 0.1667, 0.3333, 0.2294], ["Ga", 0.3333, 0.6667, 0.2294], ["Ga", 0.3333, 0.1667, 0.2294], ["Ga", 0.5, 0.5, 0.2294], ["Ga", 0.6667, 0.8333, 0.2294], ["Ga", 0.5, 0.0, 0.2294], ["Ga", 0.6667, 0.3333, 0.2294], ["Ga", 0.8333, 0.6667, 0.2294], ["Ga", 0.8333, 0.1667, 0.2294], ["N", 0.1667, 0.6667, 0.2435], ["N", 0.3333, 1.0, 0.2435], ["N", 0.1667, 0.1667, 0.2435], ["N", 0.3333, 0.5, 0.2435], ["N", 0.5, 0.8333, 0.2435], ["N", 0.5, 0.3333, 0.2435], ["N", 0.6667, 0.6667, 0.2435], ["N", 0.8333, 1.0, 0.2435], ["N", 0.6667, 0.1667, 0.2435], ["N", 0.8333, 0.5, 0.2435], ["N", 0.0, 0.8333, 0.2435], ["N", 1.0, 0.3333, 0.2435], ["H", 0.3333, 1.0, 0.266], ["H", 0.1667, 0.1667, 0.266], ["H", 0.3333, 0.5, 0.266], ["H", 0.5, 0.8333, 0.266], ["H", 0.6667, 0.6667, 0.266], ["H", 0.6667, 0.1667, 0.266], ["H", 0.8333, 0.5, 0.266], ["H", 0.0, 0.8333, 0.266], ["H", 1.0, 0.3333, 0.266], ["O", 0.1253, 0.4213, 0.7804], ["O", 0.348, 0.2422, 0.8962], ["Zr", 0.8124, 0.995, 0.6841], ["O", 0.852, 0.8553, 0.9097], ["Zr", 0.293, 0.5425, 0.7521], ["O", 0.3154, 0.4814, 0.9102], ["O", 0.6812, 0.321, 0.9612], ["O", 0.6398, 0.224, 0.8475], ["O", 0.3497, 0.6807, 0.6595], ["O", 0.1611, 0.838, 0.9593], ["O", 0.0545, 0.9321, 0.8524], ["Zr", 0.1665, 0.9954, 0.8108], ["O", 0.7986, 0.6834, 0.8446], ["O", 0.1046, 0.5068, 0.8927], ["Zr", 0.5671, 0.5033, 0.7592], ["Zr", 0.5629, 0.2945, 0.8856], ["O", 0.8179, 0.0394, 0.8489], ["Zr", 0.1526, 0.1042, 0.8806], ["O", 0.6518, 0.3212, 0.6604], ["Zr", 0.8812, 0.6532, 0.7997], ["O", 0.4988, 0.4767, 0.6592], ["O", 0.3705, 0.1087, 0.821], ["Sr", 0.9372, 0.9856, 0.7509], ["O", 0.5269, 0.3829, 0.8498], ["O", 0.8565, 0.847, 0.7068], ["O", 0.3222, 0.1849, 0.6608], ["Zr", 0.1662, 0.2019, 0.6865], ["O", 0.6077, 0.49, 0.7144], ["O", 0.1628, 0.9485, 0.9066], ["Zr", 0.9886, 0.8238, 0.9347], ["O", 0.4989, 0.6336, 0.7434], ["Sr", 0.9463, 0.3408, 0.6946], ["Zr", 0.582, 0.6003, 0.84], ["Zr", 0.5015, 0.007, 0.7011], ["O", 0.2828, 0.6954, 0.7742], ["O", 0.1673, 0.1469, 0.779], ["Zr", 0.5518, 0.2832, 0.8161], ["O", 0.991, 0.9856, 0.9601], ["Zr", 0.8562, 0.0164, 0.9317], ["Zr", 0.2797, 0.5474, 0.8669], ["O", 0.7146, 0.0426, 0.9073], ["Zr", 0.3256, 0.9344, 0.9284], ["O", 0.1096, 0.786, 0.8126], ["O", 0.2608, 0.6838, 0.841], ["Sr", 0.5819, 0.668, 0.9239], ["O", 0.041, 0.1565, 0.905], ["O", 0.7879, 0.6423, 0.7566], ["Zr", 0.3168, 0.1626, 0.7463], ["Zr", 0.5071, 0.3265, 0.6833], ["Sr", 0.8919, 0.2772, 0.8658], ["O", 0.4773, 0.477, 0.9601], ["O", 0.171, 0.8336, 0.6599], ["Zr", 0.8502, 0.8903, 0.8371], ["O", 0.8316, 0.6571, 0.9603], ["O", 0.1547, 0.3343, 0.6601], ["O", 0.0518, 0.7262, 0.7134], ["Zr", 0.6616, 0.15, 0.936], ["O", 0.1693, 0.1774, 0.8378], ["O", 0.6933, 0.8615, 0.958], ["Zr", 0.1152, 0.5746, 0.8081], ["O", 0.6478, 0.5079, 0.8017], ["O", 0.0349, 0.5298, 0.6601], ["O", 0.4912, 0.0023, 0.9596], ["O", 0.3227, 0.1677, 0.9587], ["Zr", 0.8262, 0.5889, 0.7142], ["O", 0.989, 0.4898, 0.9571], ["Zr", 0.3266, 0.3264, 0.9367], ["O", 0.0126, 0.0163, 0.6596], ["O", 0.3669, 0.4831, 0.8324], ["O", 0.8317, 0.1514, 0.6588], ["O", 0.6851, 0.8403, 0.6576], ["Sr", 0.556, 0.9265, 0.8627], ["O", 0.1107, 0.4085, 0.8368], ["O", 0.4911, 0.997, 0.6597], ["O", 0.938, 0.8793, 0.7978], ["Sr", 0.0933, 0.7337, 0.8686], ["O", 0.3129, 0.6624, 0.9586], ["Zr", 0.21, 0.3305, 0.8083], ["O", 0.8634, 0.6767, 0.666], ["O", 0.3321, 0.8333, 0.7159], ["O", 0.3225, 0.3089, 0.7166], ["O", 0.1903, 0.5431, 0.7156], ["O", 0.6677, 0.99, 0.7122], ["Zr", 0.0299, 0.8666, 0.6842], ["O", 0.5072, 0.6758, 0.8722], ["O", 0.3257, 0.8051, 0.9008], ["O", 0.4909, 0.1049, 0.9068], ["Zr", 0.1971, 0.6771, 0.6819], ["O", 0.4625, 0.1581, 0.7146], ["O", 0.6327, 0.4681, 0.9102], ["Zr", 0.1664, 0.5104, 0.9352], ["O", 0.3616, 0.4213, 0.7755], ["O", 0.2428, 0.966, 0.7664], ["Sr", 0.5303, 0.6607, 0.6902], ["O", 0.5002, 0.2846, 0.7692], ["O", 0.1695, 0.3456, 0.9588], ["Zr", 0.807, 0.4911, 0.9329], ["O", 0.9233, 0.5191, 0.8237], ["O", 0.7559, 0.3191, 0.9055], ["O", 0.8262, 0.1568, 0.9597], ["O", 0.0114, 0.6205, 0.7702], ["O", 0.6507, 0.7818, 0.8199], ["O", 0.9865, 0.151, 0.7095], ["Zr", 0.1832, 0.7773, 0.751], ["O", 0.9511, 0.6532, 0.9109], ["O", 0.1508, 0.0263, 0.7143], ["O", 0.8173, 0.4213, 0.7195]]}, "definitions": "The barrier for holes is the channel's valence edge less the insulator's, and that for electrons is the insulator's conduction edge less the channel's. By our own rule, the glass's valence edge passes over one filled level for every 20 anions, which in oxides usually puts it 0.2 to 0.7 eV under the highest, and with nitrogen can put it further. Its conduction edge passes over up to as many empty levels that are spread over fewer than ten atoms.", "run_times": ["r²SCAN and HSE06 on the channel's crystal (4 atoms): 11 s on 16 vCPUs (Intel Xeon).", "melt, quench and vibrations of the glass with PET-MAD, 6 runs (98 atoms): 1,783 to 4,442 s each on 4 vCPUs (AMD EPYC).", "r²SCAN relaxation of the glass in the DFT code, 6 runs (98 atoms): 86 to 854 s each on 16 vCPUs (AMD EPYC).", "levels of the glass in the DFT code, once with HSE06 and twice with dielectric-dependent PBE0, 6 runs (98 atoms): 192 to 297 s each on 16 vCPUs (AMD EPYC, Intel Xeon).", "melt and quench of the insulator on the channel with PET-MAD, 10 runs (275 atoms): 1,484 to 3,300 s each on 16 vCPUs (AMD EPYC).", "r²SCAN relaxation of the stack in the DFT code, 10 runs (365 atoms): 308 to 702 s each on 16 vCPUs (AMD EPYC, Intel Xeon)."]}